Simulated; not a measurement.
{"formula": "Mg2ScNbO6", "space_group": "R3", "property": "surface energy and band edges", "of": {"face": "(1 0 -1 4)", "terminations": ["O, with 2 O at 0.74 Å beneath it as cut", "O, with 2 O at 0.85 Å beneath it as cut"]}, "method": {"name": "r²SCAN on a slab", "program": "dft"}, "notes": ["The cut parts a slightly buckled plane of atoms, and a face that ends in the whole plane can have very different values.", "The cut breaks 10.1 Mg–O (2.08 to 2.20 Å), 7.6 Sc–O (2.02 to 2.23 Å) and 2.5 Nb–O (2.09 Å) bonds per nm², for the two new faces together.", "The slab's two sides differ, so its energy and stress are their means, and any pair of numbers is in the order of the terminations.", "The slab is bare and stoichiometric. A learned potential (PET-OMat) chose its cut.", "The remaining notes are on the crystal's structure and ground state.", "In a wide-gap oxide of Ti, V, Nb, Ta, Mo or W, the gap in r²SCAN is typically 0 to 15% below the measured edge of absorption, by our tests."], "caution": "Some of these results are doubtful; see the notes after them.", "values": {"mean_surface_energy_J_per_m2": null, "ionisation_energy_eV": null, "electron_affinity_eV": null}, "structure": {"cell": {"a": 5.201, "c": 14.048}, "sites": [["Mg", "3a", 0, 0, 0], ["Mg", "3a", 0, 0, 0.4969], ["Sc", "3a", 0, 0, 0.7118], ["Nb", "3a", 0, 0, 0.2074], ["O", "9b", 0.0324, 0.3447, 0.2696], ["O", "9b", 0.0401, 0.6702, 0.7735]], "relaxed_in": "r²SCAN", "starting_structure": "a calculated one from the Alexandria database", "slab": {"atoms": 60, "thickness_A": 16.6, "surface_cell": {"a": 5.2, "b": 7.62, "gamma": 90.0}}}, "ground_state": {"method": "r²SCAN", "program": "dft", "energy_above_hull_meV_per_atom": 21, "magnetic_order": "none"}, "notes_on_the_results": {"notes": ["Those differ slightly, which adds to the error of any difference between the runs, and can by itself fail a check.", "As cut, the slab has an electric field inside, from a polar cut or from charge that passes between its sides, and it wasn't relaxed. Another termination of this face needn't have one. Such a field tilts a slab's levels, and makes its energy depend on its thickness. So its figures are unreliable, and none is given as a value."], "on_the_method": {"known_error": "None applies, since it gives no value."}}, "run_times": {"this_property": ["The learned potential PET-OMat, first guess at the structure, which DFT may not use (10 atoms): 13 s on 4 vCPUs (AMD EPYC).", "The learned potential PET-OMat, screening and relaxations of candidate slabs, 6 runs (at most 128 atoms): from 1.9 min (1 face) to 8.2 min (14 faces) on 16 vCPUs (AMD EPYC), summing to 21 min.", "r²SCAN single point, 17 runs: from 19 s (40 atoms, 12 k-points, cell with vacuum) to 6.3 min (100 atoms, 64 k-points, cell with vacuum) on 16 vCPUs (AMD EPYC), summing to 23 min.", "r²SCAN single point, 8 runs: from 11 s (10 atoms, 96 k-points) to 33 s (40 atoms, 6 k-points, cell with vacuum) on 4 vCPUs (AMD EPYC), summing to 2.1 min.", "r²SCAN single point, 2 runs (50 atoms, cell with vacuum): 39 s (16 k-points) and 2.1 min (121 k-points) on 16 vCPUs (AMD EPYC).", "r²SCAN relaxation in a fixed cell, 2 runs (9 k-points, cell with vacuum): 30 s (40 atoms, 7 steps) and 46 s (60 atoms, 8 steps) on 16 vCPUs (AMD EPYC).", "r²SCAN single point with band energies (60 atoms, 12 k-points, bands at 29 k-points, cell with vacuum): 66 s on 16 vCPUs (AMD EPYC).", "r²SCAN single point with band energies (10 atoms, 4×4×4 k-mesh, bands at 1 k-point): 7 s on 4 vCPUs (AMD EPYC).", "HSE06 single point with band energies (10 atoms, 4×4×4 k-mesh, bands at 5 k-points): 16 s on 16 vCPUs (AMD EPYC).", "HSE06 single point (40 atoms, 6 k-points, cell with vacuum): 47 s on 16 vCPUs (AMD EPYC).", "Together these used 14 vCPU-hours.", "These runs were for 7 cuts of its faces together."]}}